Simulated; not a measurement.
{"formula": "Rb3USn2S6", "space_group": "C2/m", "property": "magnetic ordering temperature, exchange couplings and magnons", "method": {"name": "r²SCAN+rVV10 fit to collinear orders' energies, with a classical Monte Carlo", "program": "The DFT code and UppASD 6.0.2", "known_error": "Our tests had too few crystals with such spins to give its error."}, "notes": ["These values belong to the calculated collinear order, which may well not be the real one, and another order would have others.", "The couplings are from the energies of collinear orders, with the relaxed crystal held. 10 runs were made, in cells of up to 24 atoms. The k-meshes have 16 to 20 points.", "The Curie–Weiss temperature is much rougher than an ordering temperature, and can have the wrong sign where couplings compete.", "With the same couplings, quantum spins S would have mean-field and Curie–Weiss temperatures (S + 1)/S times as large as these classical ones.", "The remaining notes are on the crystal's structure and ground state.", "A partly filled 5f shell has several states in r²SCAN, and a calculation can end in one that is up to 0.1 eV per atom above the lowest, with another gap and another ranking of the magnetic orders.", "The ground state's moments on uranium are the spins alone, without the orbital moments that spin–orbit coupling brings. The real moments on uranium, and their order, may be quite different, or they may vanish.", "r²SCAN puts the filled 5f levels of uranium too high and the empty ones too low, so the real gap may be much wider than r²SCAN's.", "With spin–orbit coupling a gap in r²SCAN+rVV10 is usually too narrow, so it needn't be nearer the real one than the gap without.", "r²SCAN+rVV10 can choose the wrong magnetic order, or give one to a crystal that really has none."], "caution": "Some of these results are doubtful; see the notes after them.", "values": {"neel_temperature_K": null}, "structure": {"cell": {"a": 7.264, "b": 12.543, "c": 7.78, "beta": 107.93}, "sites": [["Rb", "2a", 0, 0, 0], ["Rb", "4g", 0, 0.3232, 0], ["U", "2d", 0, 0.5, 0.5], ["Sn", "4h", 0, 0.1653, 0.5], ["S", "4i", 0.2593, 0, 0.6965], ["S", "8j", 0.2176, 0.3462, 0.6922]], "relaxed_in": "r²SCAN+rVV10", "starting_structure": "a calculated one from the Alexandria database"}, "ground_state": {"method": "r²SCAN+rVV10", "program": "dft", "energy_above_hull_meV_per_atom": 5, "magnetic_order": "antiferromagnetic"}, "notes_on_the_results": {"notes": ["Because of the f moments of U, none of the figures below is given as a value.", "They are fitted to E = −Σ J e·e over pairs of unit vectors, so a positive J favours parallel spins. There are 4 couplings, out to 8.9 Å, which take in those of longer bonds. Of the couplings, 2 are too small to tell from none, and taken as none. The fit misses the energies by 0.06 meV per spin, where those energies span 2.5 meV per spin. So large a misfit could hide weak couplings that matter, so the results are rough. The spins are U 1.0 μB, by the orders' net moments. Spin–orbit coupling is left out, and the functional describes the f moments of U badly, so what follows may be far from the truth.", "The chief couplings in meV, each with the first atom's number of such neighbours and how their spins lie: U–U −0.55 (4 at 7.25 Å, half opposed), −0.63 (2 at 7.26 Å, opposed).", "All of one atom's couplings add up to: U +1.25 meV. In such a sum each counts as positive where it favours this order. In the model, parallel spins lie 2.4 meV per spin above this order, with the structure held.", "Cooled in UppASD, the model ends in a spiral or canted state, 0.24 meV per spin below this order. That gain is 27.6% of the cooled state's energy. In that state the U–U pairs at 7.25 Å that are parallel in this order have a mean cosine of −0.50, and the U–U pairs at 7.26 Å that are opposed in this order have a mean cosine of −0.50.", "In a classical Monte Carlo (UppASD) the cooled state orders at 2.0 K, against 6.7 K in mean field. That state isn't the collinear order that was calculated. In one direction its order has next to no stiffness, since its layers or chains are hardly coupled or since couplings cancel, and a lone layer or chain of such spins never quite orders. So the Monte Carlo's figure is only an estimate: the temperature at which the order spreads across the finite sample that was simulated, or across one of its layers. Whether and where the real crystal orders would depend on its anisotropy and on quantum fluctuations, which are left out. The Curie–Weiss temperature is −13 K for these classical spins."]}, "run_times": {"this_property": ["r²SCAN+rVV10 single point, 10 runs (24 atoms, spin-polarised): from 15 s (16 k-points) to 25 s (18 k-points) on 16 vCPUs (Intel Xeon), summing to 3.5 min.", "UppASD, classical Heisenberg Monte Carlo temperature scan with the model's ground state (2 spins and 6 couplings per cell, supercells of some thousands of spins): 61 s on 16 vCPUs (AMD EPYC).", "Together these used 72 vCPU-minutes."]}}